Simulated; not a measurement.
{"formula": "AgAlSiO4", "space_group": "I-4", "property": "lattice thermal conductivity", "of": {"temperature_K": 300}, "method": {"name": "the phonons' Boltzmann equation with three-phonon, four-phonon and isotope scattering, and wave-like tunnelling between branches, on forces from r²SCAN", "program": "The DFT code, phono3py 4.13 and FourPhonon 1.3, with our own scripts for the force constants", "known_error": "In our test of r²SCAN near 300 K on 44 crystals that are bonded in three dimensions, it lay typically 13% above single crystals' measured values and 50% above polycrystals', and one in ten was off by a factor of 2."}, "notes": ["The crystal is taken as perfectly ordered, and any mixing of its elements on one kind of site, as in a solid solution, would usually lower the conductivity, and greatly if their masses differ widely.", "The conductivity is a mean over directions, for the perfect lattice as it is at 0 K, whether or not that survives to this temperature.", "The force constants were fitted to the forces in 206 randomly displaced supercells, with Born charges found by perturbation theory with r²SCAN.", "The strongest bonds set the cubic forces' share, which says little of a loosely held atom.", "The carriers' medians are weighted by the heat that each mode carries, and that of the free path needn't be the product of the other two. These medians follow whichever modes still carry the heat, so more scattering can raise them.", "Branches are counted from the lowest at each wavevector.", "The phonons' mesh has 1,694 wavevectors, and a listed mode's share of the heat is that of all its equivalent wavevectors together. The modes nearest Γ also stand for the longer waves that the mesh misses, so their shares, and those of the lowest frequencies, depend on the mesh.", "Tunnelling between branches is in the conductivity, and is left out of the shares of the heat and of the medians.", "Wavevectors q are in the reciprocal axes of the conventional cell.", "The remaining notes are on the crystal's structure and ground state.", "r²SCAN puts Cu's and Ag's filled d levels too high, so such a compound's gap is typically 0.8 to 1.5 eV too narrow, and can close."], "structure": {"cell": {"a": 4.991, "c": 7.614}, "sites": [["Ag", "2a", 0, 0, 0], ["Al", "2b", 0, 0, 0.5], ["Si", "2c", 0, 0.5, 0.25], ["O", "8g", 0.1246, 0.2633, 0.3716]], "relaxed_in": "r²SCAN", "starting_structure": "a calculated one from the Alexandria database"}, "values": {"conductivity_W_per_m_K": 4.0, "conductivity_by_axis_W_per_m_K": {"a": 4.2, "b": 4.2, "c": 3.7}, "isotopically_pure_conductivity_W_per_m_K": 4.0, "conductivity_in_100_nm_grains_W_per_m_K": 3.1, "conductivity_by_axis_within_one_100_nm_grain_W_per_m_K": {"a": 3.2, "b": 3.2, "c": 2.8}, "frequency_below_which_heat_is_carried_in_100_nm_grains_cm-1": {"50%": 142, "90%": 391}, "percent_of_heat_by_the_lowest_three_branches_in_100_nm_grains": 39, "lattice_thermal_diffusivity_mm2_per_s": 1.9, "isochoric_heat_capacity_MJ_per_m3_K": 2.07, "heat_carriers": {"median_free_path_nm": 5.3, "median_speed_km_per_s": 2.6, "median_lifetime_ps": 3.1, "percent_of_heat_capacity_that_carries_half_the_heat": 3.7}, "frequency_below_which_heat_is_carried_cm-1": {"50%": 67, "90%": 356}, "percent_of_heat_by_frequency_cm-1": {"0 to 50": 45, "50 to 100": 9, "100 to 150": 10, "150 to 200": 9, "200 to 250": 9, "250 to 300": 4, "300 to 350": 5, "350 to 400": 3, "400 to 450": 1, "450 to 500": 1, "over 500": 5}, "percent_of_heat_by_branch": {"1": 22, "2": 20, "3": 12, "4": 6, "5": 6, "6": 9, "7 to 21": 26}, "modes_that_carry_the_most_heat": [{"branch": 1, "at": "q = (1/11, 0, 0)", "equivalent_wavevectors": 4, "frequency_cm-1": 15, "speed_km_per_s": 2.5, "lifetime_ps": 140, "percent_of_heat": 4.3}, {"branch": 2, "at": "q = (1/11, 0, 0)", "equivalent_wavevectors": 4, "frequency_cm-1": 18, "speed_km_per_s": 2.9, "lifetime_ps": 96, "percent_of_heat": 3.9}, {"branch": 1, "at": "q = (1/11, 0, 1/7)", "equivalent_wavevectors": 8, "frequency_cm-1": 21, "speed_km_per_s": 2.2, "lifetime_ps": 84, "percent_of_heat": 3.4}, {"branch": 3, "at": "q = (1/11, 0, 0)", "equivalent_wavevectors": 4, "frequency_cm-1": 35, "speed_km_per_s": 5.4, "lifetime_ps": 23, "percent_of_heat": 3.3}, {"branch": 2, "at": "q = (1/11, 0, 1/7)", "equivalent_wavevectors": 8, "frequency_cm-1": 26, "speed_km_per_s": 2.8, "lifetime_ps": 31, "percent_of_heat": 2.2}, {"branch": 2, "at": "q = (1/11, 1/11, 1/7)", "equivalent_wavevectors": 8, "frequency_cm-1": 32, "speed_km_per_s": 2.7, "lifetime_ps": 34, "percent_of_heat": 2.0}, {"branch": 1, "at": "q = (1/11, 1/11, 1/7)", "equivalent_wavevectors": 8, "frequency_cm-1": 26, "speed_km_per_s": 2.3, "lifetime_ps": 46, "percent_of_heat": 1.8}, {"branch": 3, "at": "q = (1/11, 0, 1/7)", "equivalent_wavevectors": 8, "frequency_cm-1": 47, "speed_km_per_s": 4.5, "lifetime_ps": 10, "percent_of_heat": 1.8}], "heat_capacity_weighted_anharmonic_linewidth_percent_of_frequency": 2.8, "cubic_forces_at_classical_thermal_displacements_percent_of_harmonic": 14, "four_phonon_percent_of_heat_carrying_phonons_scattering": 12, "tunnelling_percent_of_conductivity": 7}, "ground_state": {"method": "r²SCAN", "program": "dft", "energy_above_hull_meV_per_atom": 30, "magnetic_order": "none"}, "notes_on_the_results": {"notes": ["The conductivity would be 14% higher without four-phonon scattering, and 1% lower in the relaxation-time approximation.", "Our own correction for the longest sound waves, which phono3py's mesh samples poorly, gives 11% of the conductivity.", "The grains' walls are taken to scatter every phonon. The conductivity in grains includes 0.27 W/(m K) of tunnelling, which was calculated again with the walls' scattering added to the modes' widths. The values by axis within one grain include tunnelling.", "Tunnelling isn't calculated again for the mean values without four-phonon scattering and with one isotope of each element, but is held at 0.27 W/(m K).", "By the fitted force constants, the lowest optical mode at Γ is 81 cm⁻¹, moving the atoms mostly along c, with 52% of its kinetic energy on Ag, 26% on O and 12% on Al; and the lowest mode of the waves that double the cell, at q = (1/2, 0, 1/2), is 43 cm⁻¹, moving the atoms mostly along c, with 74% of its kinetic energy on Ag and 15% on O. A mode can be low because its atoms are heavy, so these shares needn't show which atom is held most loosely.", "A separate calculation of its harmonic spectrum, by frozen waves, found no imaginary mode at its own wavevectors."]}, "run_times": {"this_property": ["Drawing of randomly displaced supercells: 2 s on 4 vCPUs (AMD EPYC).", "r²SCAN single point, 210 runs: from 5 s (21 atoms, 12 k-points) to 20 s (35 atoms, 16 k-points) on 4 vCPUs (AMD EPYC), summing to 35 min.", "r²SCAN DFPT permittivity and Born charges with their ground state (7 atoms, 5×5×5 k-mesh, further k-points of its own for the field's response): 11 s on 4 vCPUs (AMD EPYC).", "phono3py and FourPhonon, phonon Boltzmann transport with three-phonon scattering and randomly sampled four-phonon processes, after a fit of force constants to given forces (7 atoms, 1,694 three-phonon q-points): 4.0 min on 16 vCPUs (Intel Xeon).", "Together these used 3.4 vCPU-hours."]}}